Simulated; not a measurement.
{"formula": "CoAl3", "space_group": "P6_3/mmc", "property": "Bader charges", "method": {"name": "r²SCAN, with Bader's analysis of an all-electron density by linearised augmented plane waves (LAPW), on the structure that was relaxed by PAW", "program": "The DFT code, after a first analysis in the DFT code", "known_error": "LAPW is used since a transition metal here has several Al neighbours, and the boundary between them is sensitive to the density near Al. We give no figure for LAPW's own error, and these values are for one functional, one volume and one k-mesh, and for its default basis. The DFT code warns that the density near some atoms is so flat that even a small error or strain could create a maximum there, and change an atom's charge by over 1 e."}, "notes": ["A Bader charge is not an oxidation state: in a salt it's usually smaller, and in an alloy it also counts how the atoms share the space.", "Our own script averages the atoms' charges, and gives any maximum of the density on a bond between two like atoms of a non-metal or metalloid to those atoms.", "Electrons between the atoms, as in an electride, count as an atom's unless the density has a maximum there."], "structure": {"cell": {"a": 4.116, "c": 7.499}, "sites": [["Co", "2c", "1/3", "2/3", 0.25], ["Al", "2b", 0, 0, 0.25], ["Al", "4f", "1/3", "2/3", 0.5772]], "relaxed_in": "r²SCAN", "starting_structure": "a calculated one from the Alexandria database"}, "values": {"mean_charges_e": {"Co": -4.72, "Al": 1.57}, "mean_basin_volumes_Å3": {"Co": 31.2, "Al": 8.0}}, "ground_state": {"method": "r²SCAN", "program": "dft", "energy_above_hull_meV_per_atom": 0, "magnetic_order": "none"}, "notes_on_the_results": {"notes": ["No other run in this record confirms LAPW's figures."]}, "run_times": {"this_property": ["r²SCAN single point with Bader charges (8 atoms, 1,008 k-points): 18 s on 4 vCPUs (AMD EPYC).", "r²SCAN all-electron LAPW single point with Bader charges (8 atoms, 1,008 k-points): 80 s on 16 vCPUs (Intel Xeon).", "Together these used 23 vCPU-minutes."]}}